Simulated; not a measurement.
{"property": "core-level binding energies and their shifts (XPS)", "surface": "hydroxylated bixbyite In₂O₃(111), with 3.4 bridging OH per nm²", "species": "What this step leaves on the surface.", "step": "First ligand exchange, on hydroxylated bixbyite In₂O₃(111), with 3.4 bridging OH per nm²: SiH(NMe₂)₃ binds at O–H and loses NMe₂ as HNMe₂", "equation": "O–H* + SiH(NMe₂)₃ → O–SiH(NMe₂)₂* + HNMe₂", "notation": "A star marks what is bound to the surface. NMe₂ is dimethylamido.", "molecules": ["SiH(NMe₂)₃, tris(dimethylamino)silane (3DMAS)", "HNMe₂, dimethylamine"], "structure_from": "r²SCAN+rVV10 in our DFT code relaxed it, after a search with a learned potential. In that functional the step's energy is -1.70 eV, where a negative one is downhill. That doesn't show that the step occurs, and the product may have lower forms.", "series": ["Core levels after a step on several surfaces: SiH(NMe₂)₃ binds at X–H and loses NMe₂ as HNMe₂, changing the surface", "Core levels after a step on hydroxylated bixbyite In₂O₃(111), with 3.4 bridging OH per nm²: a precursor of Si binds at O–H and loses NMe₂ as HNMe₂, changing the rest of the precursor"], "slab": "The slab was cut from the bulk crystal, with 3 trilayers, of which the lowest is held. Water was split on it, at places that were sought with the learned potential PET-MAD and ranked in r²SCAN+rVV10. Its back has the same ending, which is held too. Here its cell has 78 O, 48 In, 24 H, Si, 4 C and 2 N in all, on 1.78 nm², which makes 0.56 of the added species per nm².", "definition": "A binding energy is the energy that takes one electron out of that atom's core shell, with the other electrons relaxed and the nuclei held, as in the main line of an X-ray photoelectron spectrum (XPS). It counts from the clean face's vacuum level, with the substrate's own lines held where they are on the clean face, as spectra are aligned in practice. A measured spectrum counts from the sample's Fermi level, and so lies several eV lower, so it's the distances between the lines here, the substrate's included, that compare with one. A shift is this line less the other, so that a positive one is a higher binding energy. Its initial-state part is the change in the depth of the shell's Kohn–Sham level without a hole, and its final-state part is the rest, which is negative where the hole is better screened. Satellites, multiplets and vibrations are left out.", "method": "Plane-wave PAW DFT in VASP 6.6.1, in r²SCAN, HSE06 and PBEsol, all on that one structure, with a cutoff of 450 eV, real-space projectors, Gaussian smearing of 0.05 eV, the Γ point, and the Coulomb kernel cut off across the vacuum. The PAW files are O, In_d, H, Si_GW, C and N_GW. Each energy is the difference of two self-consistent total energies, with and without the hole (ΔSCF). The hole is spherical and has no spin, and the rest of the core is frozen. The runs have no spin. The electron leaves the slab. Our own classical correction turns the thin slab, with a hole in every cell, into a thick solid with one hole. It treats the hole as a charge in a layered dielectric (after Komsa and Pasquarello, Phys. Rev. Lett. 110, 095505, 2013), whose permittivity is the slab's own answer to a field in r²SCAN. With a hole the bands' fillings are held, with few or no empty bands, so VASP's warnings of too few bands and of their order are expected. The energy is minimised until a step gains under 3 meV, or for at most 16 steps (twice, if those still gain over 30), in PBEsol from the ground state's orbitals, and then in each other functional from the last one's. That aims at the state which grows out of the ground state, though where the hole pulls an empty level down, electrons can drift into it. Charges are Bader's, from critic2, and count the hole's own. They're only a rough guide to a shift, since a hole makes its atom's basin swell, and the border between two atoms of one element moves easily. So a species' gain of Bader electrons overstates what the hole draws from the slab, most of all where its atom is bonded to the surface. A bond here is a distance within about 0.4 Å of the sum of two covalent radii. For H that is 0.3 Å, so a line's fragment may be named without an H that bridges to the surface.", "scale": "The calculation gives only differences, so each functional is made to match one measured line of each element, which no shift depends on: Si 2p3/2 at 107.1 eV in SiH4 gas (our estimate from the 107.3 eV that Ozaki et al., 2016 give for Si 2p, which we take for the doublet's centre); N 1s at 405.52 eV in NH3 gas (as given by Jana and Herbert, 2023); C 1s at 290.84 eV in CH4 gas (as given by Wang and Chong, 2025); In 3d5/2 at 443.9 eV from the Fermi level in indium (as given by the X-Ray Data Booklet), with HSE06 made to match r²SCAN on InMe3 gas instead; O 1s at 539.9 eV in H2O gas (as given by Ozaki et al., 2016). ", "known_errors": "Our lab check was on OH, water and small molecules on oxides, half of them on TiO₂. r²SCAN missed 14 measured shifts between two lines of one element in one sample by 0.30 eV on average, or 11% of their mean size (HSE06 by 0.31 eV and PBEsol by 0.29 eV), and by 1.1 at most, and had the right sign in 14 of the 14 of 0.2 eV or more. It missed 4 distances between lines of unlike elements by 0.34 eV on average, or 0.16% (HSE06 by 0.26 eV and PBEsol by 0.53 eV), and by 0.5 at most. That met our own marks. It had no case like this one, with such a species on this sort of substrate, so these values' errors may be larger. The scale of In is set in a metallic crystal, and carries over to other materials less well. On such scales r²SCAN's binding energies of gases were off from measurements by -0.1 to +0.1 eV for Sn, -1.2 to -0.3 eV for Ti, -1.1 to -0.3 eV for Cr, +0.3 to +0.4 eV for Fe and +0.2 to +0.9 eV for Co (at most 0.3%), and no other element was tested. A distance between such a line and another element's has that error too, and shifts between like compounds should be surer. On the molecules by which we chose the PAW files, r²SCAN's shifts differed on average from those of all-electron PySCF, whose whole core relaxes, by 0.18 eV for Si (7%; 6 molecules; 0.11 eV in the final-state part alone), 0.04 eV for N (1%; 8 molecules; 0.02 eV in the final-state part alone), 0.05 eV for C (1%; 10 molecules; 0.03 eV in the final-state part alone), 0.04 eV for In (2%; 3 molecules; 0.08 eV in the final-state part alone) and 0.03 eV for O (2%; 8 molecules; 0.05 eV in the final-state part alone). In tests on a few insulators and semiconductors, a line moved by 0.03 eV on average and 0.16 at most with the holes twice as far apart, at the same coverage (21 holes, in PBEsol); by 0.03 eV on average and 0.10 at most with a thicker slab (9 holes, in PBEsol); by 0.01 eV on average and 0.08 at most with a finer k-mesh (15 holes, in PBEsol); by 0.03 eV on average and 0.13 at most with a cutoff of 600 eV and exact projectors (9 holes, in r²SCAN). Between our thin slabs of one compound, the distance of the substrate's own lines from each other varies by up to about 0.4 eV (0.7 in SrTiO₃). No shift of a surface species from a free molecule was checked against measurements, and such a one also has the error of the face's vacuum level. The lines are for this coverage, and include the field of the species in the other cells. In three PBEsol tests outside metals, a quarter of the coverage moved a line by 0.14 to 0.37 eV, or 14 to 27% of the species' change to the vacuum level. A line also depends on its structure: bonds 0.02 Å shorter moved one molecule's Hf 4f by 0.22 eV.", "substrate": {"about": "Its own lines are of a hole on one atom near the clean slab's middle, which is only 4 Å under its outermost atoms, moved by their initial-state shifts to the mean of that element's atoms there.", "binding_energy_eV": {"In 3d5/2": {"r²SCAN": 448.24, "HSE06": 448.26, "PBEsol": 448.19}, "O 1s": {"r²SCAN": 533.87, "HSE06": 533.83, "PBEsol": 534.06}}, "standard_deviation_of_those_atoms'_levels_in_r²SCAN_eV": {"In": 0.26, "O": 0.22}, "electronic_permittivity_in_the_slab's_middle_in_r²SCAN": 4.3, "change_of_the_vacuum_level_from_the_clean_face's_in_r²SCAN_eV": -0.19}, "lines": [{"line": "Si 2p3/2", "atom": "Si1", "which_is": "Si in C4H13N2Si, bonded to H and 2 N, and to O of the surface", "atoms_like_it_with_itself": 1, "bond_lengths_ang": {"H": [1.49], "N": [1.7, 1.81], "surface O": [1.6]}, "height_over_the_clean_face's_outermost_heavy_atom_ang": 1.3, "binding_energy_eV": {"r²SCAN": 105.7, "HSE06": 105.74, "PBEsol": 105.58}, "shifts": [{"from": "free SiH(NMe2)3's Si bonded to H and 3 N", "eV": {"r²SCAN": -0.46, "HSE06": -0.47, "PBEsol": -0.51}, "initial-state_part_in_r²SCAN_eV": 0.53, "final-state_part_in_r²SCAN_eV": -0.99}], "in_r²SCAN": {"bader_charge_without_and_with_the_hole_e": [3.0, 2.81], "species'_gain_of_bader_electrons_with_the_hole": 0.32, "correction_for_the_hole's_images_already_included_eV": 2.06}}, {"line": "N 1s", "atom": "N2", "which_is": "N in C4H13N2Si, bonded to 2 C and Si, and to In of the surface", "atoms_like_it_with_itself": 1, "bond_lengths_ang": {"C": [1.48, 1.48], "Si": [1.81], "surface In": [2.44]}, "height_over_the_clean_face's_outermost_heavy_atom_ang": 0.7, "binding_energy_eV": {"r²SCAN": 403.45, "HSE06": 403.52, "PBEsol": 403.54}, "shifts": [{"from": "free SiH(NMe2)3's N bonded to 2 C and Si", "eV": {"r²SCAN": -0.3, "HSE06": -0.27, "PBEsol": -0.37}, "initial-state_part_in_r²SCAN_eV": 1.15, "final-state_part_in_r²SCAN_eV": -1.45}], "in_r²SCAN": {"bader_charge_without_and_with_the_hole_e": [-1.47, -1.31], "species'_gain_of_bader_electrons_with_the_hole": 0.22, "correction_for_the_hole's_images_already_included_eV": 2.0}}, {"line": "C 1s", "atom": "C3", "which_is": "C in C4H13N2Si, bonded to 3 H and N", "atoms_like_it_with_itself": 4, "bond_lengths_ang": {"H": [1.09, 1.09, 1.1], "N": [1.48]}, "height_over_the_clean_face's_outermost_heavy_atom_ang": 1.5, "binding_energy_eV": {"r²SCAN": 290.14, "HSE06": 290.17, "PBEsol": 290.07}, "shifts": [{"from": "free SiH(NMe2)3's C bonded to 3 H and N", "eV": {"r²SCAN": -0.99, "HSE06": -0.97, "PBEsol": -1.04}, "initial-state_part_in_r²SCAN_eV": 0.19, "final-state_part_in_r²SCAN_eV": -1.18}], "in_r²SCAN": {"bader_charge_without_and_with_the_hole_e": [0.27, -0.8], "species'_gain_of_bader_electrons_with_the_hole": 0.16, "range_of_the_like_atoms'_initial-state_shifts_from_this_one_eV": [-0.19, 0.36], "correction_for_the_hole's_images_already_included_eV": 2.06}}, {"line": "N 1s", "atom": "N4", "which_is": "N in C4H13N2Si, bonded to 2 C and Si", "atoms_like_it_with_itself": 1, "bond_lengths_ang": {"C": [1.45, 1.45], "Si": [1.7]}, "height_over_the_clean_face's_outermost_heavy_atom_ang": 2.6, "binding_energy_eV": {"r²SCAN": 403.19, "HSE06": 403.23, "PBEsol": 403.3}, "shifts": [{"from": "free SiH(NMe2)3's N bonded to 2 C and Si", "eV": {"r²SCAN": -0.56, "HSE06": -0.56, "PBEsol": -0.61}, "initial-state_part_in_r²SCAN_eV": 0.27, "final-state_part_in_r²SCAN_eV": -0.83}], "in_r²SCAN": {"bader_charge_without_and_with_the_hole_e": [-1.58, -1.34], "species'_gain_of_bader_electrons_with_the_hole": 0.14, "correction_for_the_hole's_images_already_included_eV": 2.23}}, {"line": "In 3d5/2", "atom": "In5", "which_is": "surface In bonded to 5 O, and to N of the species", "atoms_like_it_with_itself": 1, "bond_lengths_ang": {"O": [2.12, 2.13, 2.21, 2.26, 2.27], "species N": [2.44]}, "height_over_the_clean_face's_outermost_heavy_atom_ang": -1.6, "binding_energy_eV": {"r²SCAN": 448.5, "HSE06": 448.53, "PBEsol": 448.4}, "shifts": [{"from": "the substrate's own line", "eV": {"r²SCAN": 0.26, "HSE06": 0.27, "PBEsol": 0.22}, "initial-state_part_in_r²SCAN_eV": 0.27, "final-state_part_in_r²SCAN_eV": -0.01}], "in_r²SCAN": {"bader_charge_without_and_with_the_hole_e": [1.89, 2.29], "correction_for_the_hole's_images_already_included_eV": 1.78}}, {"line": "O 1s", "atom": "O6", "which_is": "surface O bonded to 2 In, and to Si of the species", "atoms_like_it_with_itself": 1, "bond_lengths_ang": {"In": [2.29, 2.4], "species Si": [1.6]}, "height_over_the_clean_face's_outermost_heavy_atom_ang": 0.0, "binding_energy_eV": {"r²SCAN": 534.92, "HSE06": 534.85, "PBEsol": 534.98}, "shifts": [{"from": "the substrate's own line", "eV": {"r²SCAN": 1.05, "HSE06": 1.02, "PBEsol": 0.92}, "initial-state_part_in_r²SCAN_eV": 0.26, "final-state_part_in_r²SCAN_eV": 0.79}], "in_r²SCAN": {"bader_charge_without_and_with_the_hole_e": [-1.51, -0.89], "correction_for_the_hole's_images_already_included_eV": 1.93}}], "agreement_of_the_functionals": {"shifts_whose_sign_they_agree_on": 6, "shifts_whose_sign_they_disagree_on": 0, "their_mean_span": "0.08 eV, or 13% of the shifts' mean size"}, "clean_face's_top_atoms'_binding_energies_in_r²SCAN_eV": ["O bonded to H and 2 In, 0.0 Å deep: 535.39", "In bonded to 6 O, 1.2 Å deep: 448.66", "O bonded to H and 3 In, 0.3 Å deep: 536.43", "O bonded to 3 In, 0.8 Å deep: 533.67", "In bonded to 5 O, 1.3 Å deep: 448.44", "O bonded to 4 In, 2.2 Å deep: 533.57", "O bonded to 4 In, 1.9 Å deep: 534.00", "In bonded to 5 O, 1.7 Å deep: 448.78"], "structure": {"about": "In Å, with z along the outward normal. The atoms with lines are numbered, and the rest of the species and the slab's nearest atoms follow.", "cell_ang": [[14.324, 0.0, 0.0], [-7.162, 12.405, 0.0], [0.0, 0.0, 25.0]], "atoms": ["Si1 0.00 0.00 0.00", "N2 -0.60 -1.62 -0.52", "C3 0.01 -2.77 0.18", "N4 -0.84 0.57 1.37", "In5 -0.02 -1.80 -2.88", "O6 -0.13 1.02 -1.23", "H 1.41 -0.30 0.38", "C -2.07 -1.70 -0.36", "H 1.09 -2.73 0.08", "H -0.34 -3.70 -0.27", "H -0.27 -2.77 1.24", "H -2.47 -2.56 -0.91", "H -2.55 -0.79 -0.71", "H -2.33 -1.83 0.70", "C -0.72 -0.08 2.65", "C -1.90 1.55 1.30", "H 0.15 -0.74 2.67", "H -1.61 -0.68 2.91", "H -0.59 0.66 3.45", "H -1.78 2.31 2.09", "H -1.89 2.08 0.34", "H -2.90 1.10 1.43", "O -1.74 -0.63 -3.24", "O 1.77 -2.80 -2.26", "O -0.60 -3.92 -3.13", "O 1.52 -0.25 -3.45", "O -0.19 -1.87 -5.15", "In 1.61 1.69 -2.55", "H 3.41 0.47 -0.62", "In -1.95 1.53 -2.71", "O -3.88 0.73 -2.19", "O -0.13 2.35 -3.50", "O 0.13 -6.13 -1.24", "H 0.47 -6.27 -0.35", "In -3.86 -1.19 -3.06", "O -3.95 -3.26 -3.18", "O -2.20 3.62 -2.08", "O 3.39 0.59 -1.58", "In -2.44 -4.86 -3.03", "In 1.43 -4.85 -2.67", "In 3.29 -1.49 -2.88", "O 1.65 3.77 -1.95", "In 1.47 -0.57 -5.64", "In -0.30 -3.95 -5.51", "In -1.81 -0.41 -5.51"]}, "run_times": ["the ground state of a slab in VASP, in PBEsol and then r²SCAN and then HSE06, with its answer to a field (157 atoms): 5,171 s on 16 vCPUs (AMD EPYC).", "a core hole of a slab in VASP, in PBEsol and then r²SCAN and then HSE06, 6 runs (157 atoms): 2,239 to 3,690 s each on 16 vCPUs (AMD EPYC, Intel Xeon)."]}